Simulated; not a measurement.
{"formula": "Ba2Al", "space_group": "I4/mmm", "property": "relaxed structure and formation energy", "method": {"name": "r²SCAN+rVV10", "program": "dft", "known_error": "On layered crystals in our tests, it missed measured formation enthalpies by 0.08 eV per atom and volumes by 1.9% on average. Its competing phases and elements may have used any of our builds. Put on one zero, their energies agreed within 0.13 meV per atom in nine of ten, but about one magnetic run in fifty ended in another state."}, "notes": ["A learned potential took the relaxation's first steps, and DFT finished it. No distortion of lower symmetry was looked for, except any that an order of spins or orbitals brings, so the crystal may be unstable against one.", "The hull is built from a list of measured and predicted phases of these elements, in the same method. Most of those were relaxed by a learned potential and then loosely by DFT, which in a few left the potential's cell as it was.", "The states at the Fermi level are averaged over about 0.1 eV.", "The formation energy is relative to bcc Ba and fcc Al."], "caution": "Some of these results are doubtful; see the notes after them.", "values": {"formation_energy_eV_per_atom": -0.12, "energy_above_hull_meV_per_atom": 62, "cohesive_energy_eV_per_atom": 2.85, "band_gap_eV": 0.0, "states_at_fermi_level_per_eV_per_atom": 0.6, "unenhanced_sommerfeld_coefficient_mJ_per_K2_per_mol_of_atoms": 1.42, "density_g_per_cm3": 3.73, "volume_Å3_per_atom": 44.72, "magnetic_order": "antiferromagnetic", "kind_of_order_is_decided_in_this_method": false, "net_moment_μB_per_formula_unit": 0.0, "dimensions_of_bonding": 2, "is_polar": false, "nearest_neighbours_Å": {"Ba–Al": 3.53}, "neighbours": {"Ba": "4 Al at 3.53 Å and 5 Ba (1 at 3.80 and 4 at 4.21 Å)", "Al": "8 Ba at 3.53 Å [cube]"}, "lowest_mixture_of_other_formulas": [{"formula": "Ba4Al5", "space_group": "P6_3/mmc", "share_of_atoms": 0.6, "formation_energy_eV_per_atom": -0.304, "structure_is_from": "the Materials Project"}, {"formula": "Ba", "share_of_atoms": 0.4}], "energy_above_that_mixture_meV_per_atom": 62}, "structure": {"cell": {"a": 4.212, "c": 15.126}, "sites": [["Ba", "4e", 0, 0, 0.3743], ["Al", "2a", 0, 0, 0]], "relaxed_in": "r²SCAN+rVV10", "before_relaxation": {"source": "a calculated one from the Alexandria database", "space_group": "I4/mmm", "cell": {"a": 4.243, "c": 14.969}, "sites": [["Ba", "4e", 0, 0, 0.3725], ["Al", "2a", 0, 0, 0]]}}, "notes_on_the_results": {"notes": ["The strongest bonds, judged by their lengths, form layers, and the shortest contact between those is Ba–Ba at 4.80 Å.", "Another structure of this formula, one from Alexandria in space group C2/m, lies 24 meV per atom below the crystal. That structure has a formation energy of −0.143 eV per atom and 47.4 Å³ per atom, and is listed with 6 atoms in its primitive cell. On its own mesh of k-points, that structure's gap is zero in r²SCAN+rVV10.", "The magnetic order is undecided, since the lowest states are too close to rank with confidence. Only some starts reach its moments, and DFT often gives such a metal moments that the real one lacks, so this one's may not be real."]}, "run_times": {"relaxation_and_ground_state": ["The learned potential PET-MAD, first guess at the structure, which DFT may not use (3 atoms): 11 s on 4 vCPUs (AMD EPYC).", "r²SCAN+rVV10 single point, 11 runs: from 4 s (3 atoms, 243 k-points, light settings) to 19 s (3 atoms, 243 k-points, spin-polarised, light settings) on 4 vCPUs, summing to 1.9 min.", "r²SCAN+rVV10 relaxation, 4 runs (spin-polarised): from 9 s (3 atoms, 400 k-points, 6 steps) to 52 s (3 atoms, 1,728 k-points, 7 steps) on 16 vCPUs (AMD EPYC), summing to 2.4 min.", "r²SCAN+rVV10 single point with band energies (6 atoms, 864 k-points, bands at 166 k-points, spin-polarised): 22 s on 16 vCPUs (AMD EPYC).", "Together these used 53 vCPU-minutes."]}}